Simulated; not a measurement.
{"formula": "Sc4GeS3", "space_group": "I4/mmm", "property": "optical response and colour of a metal", "method": {"name": "r²SCAN", "program": "dft", "known_error": "In our tests on 21 metals, its reflectance near 633 nm missed the measured one by 4 percentage points in the median, but by 19 to 28 in copper, TiN and AuAl₂, and in an earlier test by 38 in VN."}, "notes": ["The spectrum is that of independent particles, without local fields or spin–orbit coupling. The free electrons' damping isn't calculated, but taken as 0.1 eV. The transitions between bands are smeared by 0.1 eV, and their lifetimes, which would smooth peaks and dips, are left out.", "A reflectance is a flat surface's at normal incidence, and the colour is that of its mirror reflection in daylight. They and ε are means over polarisations. The film is free-standing and has that mean ε, and the sunlight is AM1.5G. The sphere is far smaller than the wavelength, and a value for a range is a mean over photon energy.", "The lowest plasmon is taken as the first energy at which ε₁ rises through zero with an ε₂ under 2, or under 5 if that zero is sharp. The strongest peak of energy loss can lie far higher. Over 8 eV ε₁ often grazes zero, so the plasmon can be many eV wide, and another zero could have counted. Its energy hasn't been tested against measurement."], "structure": {"cell": {"a": 5.289, "c": 10.602}, "sites": [["Sc", "4c", 0, 0.5, 0], ["Sc", "4e", 0, 0, 0.2484], ["Ge", "2a", 0, 0, 0], ["S", "2b", 0, 0, 0.5], ["S", "4d", 0, 0.5, 0.25]], "relaxed_in": "r²SCAN", "starting_structure": "a calculated one from the Alexandria database"}, "values": {"unscreened_plasma_energy_of_free_electrons_eV": 4.58, "least_unscreened_plasma_energy_over_polarisations_eV": 4.33, "polarisation_of_plasmon_and_onset": "none, as they are those of the mean ε", "lowest_plasmon_eV": 18.77, "interband_onset_eV": null, "reflectance_percent": {"450 nm": 34, "550 nm": 35, "633 nm": 32, "650 nm": 32}, "permittivity_at_633_nm": {"ε1": 4.4, "ε2": 8.1}, "interband_ε2": {"0.5 eV": 14, "0.75 eV": 7.4, "1 eV": 3.3, "1.25 eV": 5.2, "1.5 eV": 5.1, "2 eV": 8.0, "3 eV": 7.8, "5 eV": 5.8}, "colour_CIELAB": {"L*": 65, "a*": -3, "b*": 1, "C*": 3}, "sunlight_absorbed_by_an_opaque_piece_percent": 54, "daylight_through_a_10_nm_film_percent": 44, "width_of_hyperbolic_range_eV": 0.0, "absorption_of_a_small_sphere_in_water_um2_per_um3": {"400 to 700 nm": 19, "700 to 1350 nm": 15}, "mean_interband_ε2_from_800_to_2500_nm": 5.9}, "ground_state": {"method": "r²SCAN", "program": "dft", "energy_above_hull_meV_per_atom": 0, "magnetic_order": "none"}, "notes_on_the_results": {"notes": ["The free electrons' plasma energy is 4.58 eV (4.7 across c and 4.3 along c). The mean ε₁ first rises through zero at 1.45 eV, but with an ε₂ of 5.5 that is too damped to count as a plasmon. The lowest zero that is sharp, or has little loss, is the plasmon at 18.77 eV.", "Up to 8 eV, the mean ε₂ of the transitions between bands has local peaks of 9.0 at 2.3 eV and 6.9 at 5.7 eV. It is already over 1 at 0.3 eV, the lowest energy that is looked at, so no onset is given. A clear window, in which it stays under 1 just above the plasmon, is looked for only where the plasmon lies under 5 eV.", "Between 0.5 and 5 eV, a small sphere of it in water absorbs with its most prominent peak at 1.35 eV, where its cross-section for each volume is 25 μm² per μm³ and ε is −2.2 + 4.7i. By 5 eV that cross-section has risen further, to 45. The sphere's plasmon needs ε₁ near −3.5 and a small ε₂.", "From 7.89 eV to 8 eV, the highest that is looked at, ε₁ is negative for one polarisation and positive for another, and that is the widest of several such stretches. But to count as hyperbolic it has to be larger in size than ε₂ in both, and no such range is 0.05 eV wide. Within that stretch it comes nearest at 7.92 eV, where ε is −0.08 + 6.0i across c and 0.27 + 5.7i along c."]}, "run_times": {"this_property": ["r²SCAN single point with independent-particle optics (8 atoms, 392 k-points, 64 empty bands): 12 min on 4 vCPUs (AMD EPYC)."]}}